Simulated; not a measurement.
{"formula": "Ta3N5", "space_group": "Cmcm", "property": "point defect", "of": {"defect": "As on Ta's site", "site": ["Ta", "8f", 0, 0.1334, 0.56]}, "method": {"name": "HSE06 supercell at one k-point, with the atoms relaxed from where r²SCAN left them after a search in PBEsol, and corrected for its size, with r²SCAN's changes of energy in a larger supercell of 160 atoms", "program": "VASP 6.6.1, with our DFT code for the band gap and the permittivities, and pydefect 0.10.1 for the correction", "known_error": "This sort of defect wasn't checked systematically, but donors' levels deeper than 0.1 eV were 0.3 eV from measured ones on average, and anion vacancies' 0.5 eV; those tests had no larger supercell and no relaxation in the hybrid. This method failed a later check on impurities of many sorts, though it would have passed without the cases in Ge. It missed 11 of 52 measured levels, and we allowed at most a fifth. With each missed one put at a band edge, it was off by 17% of the gap on average, and a guess of mid-gap by 24%. That leaves out 54 more, which it hadn't settled or hadn't been run for. Of the 33 in hosts other than Ge it missed 2, and was off by 9%, against that guess's 24%."}, "notes": ["An electron that might trap itself beside it wasn't sought. This As has no valence electron left to give once the defect's charge is 0, so at +4 the further holes are on the host's atoms. Only the nearest neighbours are listed, so longer bonds may be left out. An element's sites are numbered in the order in which the structure lists them.", "The remaining notes are on the crystal's structure and ground state.", "The gap in r²SCAN is typically 20 to 30% too narrow, by our tests."], "caution": "Some of these results are doubtful; see the notes after them.", "values": {"host_band_gap_eV": 2.24, "stable_charges": null, "transition_levels": [{"charges": "+4/+3", "above_valence_band_eV": 0.75, "below_conduction_band_eV": 1.49}, {"charges": "+3/0", "above_valence_band_eV": null, "below_conduction_band_eV": null}, {"charges": "0/-2", "above_valence_band_eV": null, "below_conduction_band_eV": null}]}, "structure": {"cell": {"a": 3.873, "b": 10.26, "c": 10.296}, "sites": [["Ta", "4c", 0, 0.1968, 0.25], ["Ta", "8f", 0, 0.1334, 0.56], ["N", "4c", 0, 0.7631, 0.25], ["N", "8f", 0, 0.047, 0.1188], ["N", "8f", 0, 0.3079, 0.0741]], "relaxed_in": "r²SCAN", "starting_structure": "a measured one from the Crystallography Open Database"}, "ground_state": {"method": "r²SCAN", "program": "our DFT code", "energy_above_hull_meV_per_atom": 0, "magnetic_order": "none"}, "notes_on_the_results": {"notes": ["Charges from +4 to −2 were calculated, in a supercell of 80 atoms whose images lie 10.3 Å apart. There, at one mean-value k-point, away from Γ, VASP relaxed 85 defect structures with PBEsol, and then, with r²SCAN, the best at each charge that the defect held. A relaxation stops, often at its first step in the second functional, once it is predicted to gain under 4 meV more in the first or 8 meV in the second, and that gain is counted. One that runs out of steps may have up to 50 meV left. The size correction (after Kumagai and Oba) uses a static permittivity of 33 to 56 by axis. Each of two sites of Ta had its own search through the charges. The numbers here are for the site Ta2, on which the defect costs least in r²SCAN, to within 0.1 eV, in mid-gap.", "VASP then relaxed the perfect cell and seven of the defect's structures in HSE06, on the same lattice. The perfect cell's atoms moved by up to 0.01 Å, which gained 0.02 eV, and the defect's structures were given the same moves beforehand. The valence-band top is the perfect cell's highest level, moved by r²SCAN's step from its k-point to the true top, and the gap of 2.2 eV is HSE06's by our DFT code. These values leave out spin–orbit coupling, which hardly changes the ground state's gap.", "With r²SCAN, VASP also relaxed the states that are stable or nearly so in a larger supercell, of 160 atoms whose images lie 12.9 Å apart, and corrected them likewise. That changed their energies by +0.10 eV at +4, −0.01 eV at +3, 0.00 eV at +2, +0.02 eV at +1, +0.01 eV at 0, +0.02 eV at −1 and +0.05 eV at −2. HSE06 wasn't run in that cell, and its energies at those charges are given the same changes.", "As the Fermi level rises through the gap, the defect's charge seems to go from +4 to +3, then 0, then −2. (+4/+3) lies 0.75 eV above the valence-band top and 1.49 eV below the conduction-band bottom. (+3/0) isn't settled: at a charge of +1, its electron might trap itself in so polar a crystal, and no distortion that would trap it was calculated. The charge of 0 may not be stable at all, since the state at a charge of +1 may lie lower. (0/−2) isn't settled, and came out 1.83 eV above the valence-band top and 0.41 eV below the conduction-band bottom. It takes more than one electron at once (negative U), and there the charge −1 lies 0.15 eV higher.", "Counting from the valence-band top, the study from r²SCAN's energies, in the same gap, has (+4/0) unsettled at 0.69 eV; (0/−2) at 1.80 eV.", "At a charge of 0, it has 5 N at 1.80 to 2.14 Å, where Ta had 6 N at 1.95 to 2.25 Å (of which 1 N is now 2.64 Å away). At a charge of −2, it has 4 N at 1.88 to 2.19 Å, where Ta had 6 N at 1.95 to 2.25 Å (of which 2 N are now 2.44 to 2.47 Å away). At a charge of +3, with one unpaired electron and 81% of the atoms' spin on two N, it has 5 N at 1.81 to 1.92 Å, where Ta had 6 N at 1.95 to 2.25 Å (of which 1 N is now 2.61 Å away), and lies 0.5 Å off the site, and one N atom has moved 1.4 Å off its site, and two N have formed a bond of 1.33 Å. At a charge of +4, it has 4 N at 1.73 to 1.84 Å, where Ta had 6 N at 1.95 to 2.25 Å (of which 2 N are now 2.57 to 2.64 Å away), and lies 0.7 Å off the site, and one N atom has moved 1.7 Å off its site, and two N have formed a bond of 1.45 Å.", "The defect's own relaxation in HSE06 gained 0.02 eV at +4, 0.02 eV at +3, 0.02 eV at +2, 0.02 eV at +1, 0.01 eV at 0, 0.01 eV at −1 and 0.01 eV at −2.", "At a charge of +4 the defect can capture an electron from the conduction-band bottom, which frees 1.49 eV. Its luminescence isn't settled, since with the atoms held the charge of +3 didn't stay on the defect, so these numbers are only for information. The atoms then rearrange, by 14.5 amu^½ Å in mass-weighted distance, and give 1.54 eV to phonons, which is more than that, so it gives off no light. Of that relaxation, 0.11 eV is the correction for the cell's size, mostly for the ions' polarisation beyond it. The motion and its forces are only those within the cell. An atom moves by 1.5 Å or more, so that distance is too long if a like site lies nearer. By the forces that set off that motion, the phonons' mean energy is 10 meV, and so the Huang–Rhys factor is 149. The two states' parabolas cross 0.00 eV up, which is the classical barrier to capture without light. Any error in HSE06's gap passes into these energies.", "The levels on the other site are only for information, and are from r²SCAN's energies in the first supercell, counted from HSE06's valence-band top. On Ta1 it costs 0.51 eV more in mid-gap, and has (+4/0) unsettled at 0.76 eV; (0/−2) at 1.48 eV. So a lower state on another site may have been missed.", "These further numbers aren't settled. By HSE06's own states, at +4, +3, +2, +1, 0, −1 and −2, (+3/0) lies 0.87 eV above the valence-band top, and (+2/+1) lies 0.20 eV inside the conduction band. The energy of so spread an electron depends on the cell. At its one k-point, the perfect crystal's lowest empty level lies 0.55 eV above the conduction-band bottom, and the electron gains up to 0.13 eV by exchange with itself.", "This defect has no settled list of stable charges in HSE06 or DD-RSH-CAM, so the functionals aren't compared on those, or on whether it has donor or acceptor levels. The one level that can be compared is (+4/+3): HSE06 and DD-RSH-CAM put it 33% and 34% of the way up their gaps, and differ by 1% of the gap. Levels that aren't settled in HSE06 or DD-RSH-CAM are left out of this comparison, and the functionals may differ more on those. These results aren't independent: each hybrid starts from r²SCAN's structures and spins and tries no other charge, and r²SCAN takes HSE06's band edges.", "Across a series of dopants on Ta's site in this crystal, r²SCAN and HSE06 agree on the trend of the levels that both give as values. Among 7 dopants, 10 pairs of those levels have the same charges and lie at least 5% of the gap apart in some functional, and both put 10 of these pairs in the same order. That leaves out any level that one of them doesn't settle, on which they may agree less. On whether a dopant can turn positive, negative, both or neither anywhere in the gap, they agree for 10 of the 10 whose stable charges both give. DD-RSH-CAM has too few of those levels to be compared."]}, "run_times": {"this_property": ["Our DFT code, r²SCAN single point (16 atoms, 48 k-points): 7 s on 4 vCPUs (AMD EPYC).", "Our DFT code, HSE06 single point with band energies (16 atoms, 81 k-points, bands at 10 k-points): 2.4 min on 16 vCPUs (AMD EPYC).", "Our DFT code, r²SCAN single point with band energies (16 atoms, 96 k-points, bands at 4 k-points): 10 s on 4 vCPUs (AMD EPYC).", "Our DFT code, r²SCAN DFPT Γ-point phonons, permittivity and Born charges with their ground state (16 atoms, 80 k-points, further k-points of its own for the field's response): 58 s on 16 vCPUs (Intel Xeon).", "pydefect, finite-size charge corrections, 109 runs: 2 to 4 s each on 4 vCPUs, summing to 4.2 min.", "Its runs, timed or not, include those on the perfect crystal, and the semilocal search for the defect's structures."]}}